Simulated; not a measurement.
{"material": "amorphous SiO₂/largely crystalline HfO₂ with an oxide layer of 50% La and 50% Lu, at 3.6×10¹⁴ cations/cm²", "family": "thinner and thicker dipole layers between amorphous silica and largely crystalline hafnia", "design": {"dopant": "Lu", "codopant": "La", "share": 50, "cations": 4}, "added_cations_1e14_per_cm2": {"La": 1.81, "Lu": 1.81}, "method": "Learned potentials made this structure. NEP89 quenched the two films, and PET-MAD relaxed them, and then, with every mass set to 25 u, melted the middle of the stack at 5000 K, held it at 3200 K for 4.5 ps, cooled it to 1400 K in 9 ps and then to 100 K, and relaxed it. r²SCAN at 500 eV (PAW, Γ point, dipole correction) then relaxed it for up to 12 steps, towards 0.12 eV/Å. Atoms tagged 0 stayed where the potentials put them, and those tagged 2 moved as one body. The undoped stacks' and crystalline oxides' values were calculated beforehand in the DFT code, with the same PAW files. A threshold shift is the vacuum step of a blank, which is the same stack with a layer of HfO₂, less this stack's. The blank's layer has as many cations as this one. What HSE06 adds to the blank is taken from a blank with eight. No cell was tested for whether bonds still join the silica to the hafnia.", "check_against_measurements": "At this dose the method failed its check. With La, Al and Y, mean shifts from the blank were 0.165 V off, where predicting no shift gives 0.166, though the three came out in the measured order. From the stack with no layer, which wasn't the check's zero, they were 0.05 V off. The measured values were interpolated or scaled from other doses, and the other elements and quantities are unchecked at this one. Measured with La alone, in other stacks: −55 mV for each 10¹⁴/cm² (Suarez-Segovia et al., IEEE Electron Device Letters), and −0.35 V from a cap of unknown dose (Sato et al., VLSI Symposium 2008). No measured shift was compared for Lu.", "limits": "There is no silicon channel, gate metal or fixed charge, and the layer was put at the interface by hand. The potentials have no explicit long-range electrostatics. PET-MAD's energies favour large dipoles more than r²SCAN's do, so it probably exaggerates differences between layers. The slab's free faces can set its gap. The melt's height is fixed by an assumed volume for each oxide, which the added thickness mostly repeats.", "note": "This is one small glass. Its step scatters from glass to glass by 0.6 to 1.2 V, depending on the layer, so only the mean of many is a prediction. A state's shares are as the DFT code divides it among the atoms, and another division would give other shares.", "zero_of_the_shifts": "The blank only adds HfO₂ to HfO₂, which should shift nothing, yet its vacuum step lies 0.21 ± 0.05 V from that of the stack with no layer, for an unknown cause. So the zero of these shifts is unsure by about that much, and those from the blank were mostly more negative than the measured ones.", "threshold_shift_of_all_cells_V": {"mean": -0.319, "standard_error": 0.07, "cells": 128, "mean_from_the_stack_with_no_layer": -0.106}, "r2SCAN": {"vacuum_step_hafnia_less_silica_eV": -0.74, "slab_gap_eV": 3.75, "highest_filled_state_shares": {"O": 0.95, "Si": 0.0, "Hf": 0.05, "La": 0.0, "Lu": 0.0}, "lowest_empty_state_shares": {"O": 0.47, "Si": 0.01, "Hf": 0.14, "La": 0.25, "Lu": 0.14}, "threshold_shift_V": -1.34, "largest_force_left_eV_per_angstrom": 0.076, "dopants": {"La": {"effective_coordination_number": 5.57, "oxygen_bond_angstrom": 2.469, "share_of_its_oxygens_on_Si": 0.23, "share_of_its_oxygens_on_Hf": 0.92}, "Lu": {"effective_coordination_number": 4.75, "oxygen_bond_angstrom": 2.156, "share_of_its_oxygens_on_Si": 0.11, "share_of_its_oxygens_on_Hf": 0.89}}, "Si_O_Si_bridges": 42, "oxygens_on_one_Si": 12, "O_O_bonds": 0}, "structure_from_the_learned_potentials": {"cell_angstrom": [10.5, 10.5, 28.0], "elements": "O O O O O Si O Si O O O O Si O Si O Si O Si O O O O Si O Si Si Si O Si O O O Si O Si Si O Si Si O O Si O O Si O Si O O O O O O O Si Si O O O O Si O O O O O O Si O O Si O Hf O O O O Hf Hf O O Hf O O Hf O O Hf O Hf O O O O O Hf O Hf O O O O O O O Hf O O O Hf Hf Hf O O Hf O Hf Hf O O O Hf Hf Hf O O O O O O Hf Hf Hf O O Hf O O O O O O Hf O O La Lu La O O O O Lu", "tags": "0001011101010110011000000001011011100000001011011100110001011111101111011222212112112211212122221211222212212112211212122211112221121112111112121111111111", "positions_angstrom": [[1.98, 3.914, 8.012], [7.871, 2.614, 8.13], [5.545, 5.747, 6.634], [5.182, 8.855, 13.249], [4.013, 0.08, 6.054], [1.652, 1.459, 12.093], [5.479, 2.974, 10.672], [1.089, 6.054, 11.403], [9.98, 6.447, 5.252], [8.535, 1.262, 12.48], [4.756, 4.007, 8.402], [4.797, 6.237, 13.57], [0.583, 4.335, 8.742], [8.347, 7.168, 10.276], [4.502, 1.838, 11.301], [0.914, 9.46, 8.992], [7.845, 2.907, 6.515], [2.342, 5.895, 12.398], [3.858, 10.235, 9.207], [8.814, 4.104, 5.994], [8.344, 1.584, 5.68], [6.611, 7.559, 8.311], [1.002, 4.284, 5.599], [5.262, 9.753, 6.67], [1.362, 9.98, 6.478], [8.335, 0.04, 6.202], [10.143, 5.045, 6.093], [8.384, 0.144, 11.326], [5.351, 8.254, 6.047], [6.294, 8.372, 12.166], [1.475, 10.48, 11.392], [2.798, 0.661, 8.306], [8.625, 3.316, 10.889], [8.094, 2.856, 15.083], [3.869, 3.979, 13.536], [9.176, 7.733, 5.891], [5.084, 4.227, 6.832], [10.095, 8.07, 7.188], [2.203, 3.553, 6.424], [0.196, 9.522, 7.543], [6.27, 3.27, 6.264], [4.989, 9.603, 8.257], [3.847, 5.308, 12.572], [9.394, 0.018, 7.457], [8.456, 0.933, 9.918], [5.235, 4.374, 9.922], [2.123, 1.965, 6.119], [1.558, 9.188, 10.427], [0.33, 2.42, 11.887], [4.288, 5.153, 11.013], [6.756, 10.362, 6.541], [8.835, 9.25, 5.273], [3.12, 9.023, 10.022], [5.101, 1.446, 12.729], [10.26, 2.956, 8.915], [2.582, 0.539, 6.707], [6.294, 7.138, 6.764], [4.648, 0.597, 10.291], [7.734, 7.048, 6.083], [5.825, 7.698, 10.795], [9.531, 9.555, 11.365], [9.285, 2.694, 12.269], [9.804, 7.882, 13.922], [0.976, 7.735, 11.062], [1.861, 1.29, 13.643], [10.331, 5.324, 7.695], [6.53, 5.327, 9.752], [1.043, 5.158, 10.07], [8.787, 2.474, 9.459], [4.166, 3.135, 16.417], [3.7, 4.014, 6.016], [6.859, 6.919, 9.763], [6.74, 8.922, 17.922], [1.811, 7.382, 21.22], [5.308, 0.699, 22.747], [0.06, 1.012, 20.921], [5.307, 3.506, 22.685], [9.264, 7.164, 16.575], [8.811, 2.132, 21.215], [7.109, 2.981, 18.511], [8.911, 2.171, 19.054], [1.808, 0.699, 22.742], [4.895, 4.446, 15.184], [1.488, 7.507, 16.677], [5.312, 8.759, 22.694], [5.311, 7.383, 21.224], [1.959, 7.58, 19.029], [1.629, 2.238, 19.139], [3.561, 10.048, 22.319], [2.997, 4.792, 18.336], [0.062, 10.05, 22.317], [6.866, 3.974, 15.002], [3.56, 1.013, 20.927], [8.811, 5.946, 22.745], [5.306, 5.945, 22.747], [7.064, 8.791, 20.742], [0.082, 3.135, 18.041], [0.06, 6.265, 20.925], [5.056, 7.716, 15.111], [5.245, 2.526, 19.09], [1.809, 5.946, 22.741], [3.56, 6.266, 20.925], [1.807, 3.506, 22.68], [7.06, 6.267, 20.932], [3.523, 0.533, 17.769], [3.554, 3.536, 20.73], [0.058, 4.795, 22.31], [4.029, 8.562, 16.841], [0.06, 8.786, 20.739], [6.591, 6.714, 15.886], [0.07, 7.0, 18.202], [3.556, 4.796, 22.311], [5.309, 2.131, 21.218], [0.051, 5.062, 18.105], [2.914, 2.215, 11.361], [7.062, 10.049, 22.323], [5.263, 6.867, 18.889], [1.809, 2.131, 21.211], [5.425, 10.313, 17.072], [1.813, 8.757, 22.689], [8.809, 3.507, 22.684], [0.055, 3.537, 20.727], [3.498, 6.592, 17.982], [9.33, 7.682, 11.936], [2.178, 9.453, 17.643], [6.863, 1.073, 17.682], [7.058, 3.54, 20.732], [7.06, 1.017, 20.934], [8.812, 8.758, 22.697], [8.729, 7.414, 19.081], [7.107, 4.836, 17.909], [7.058, 4.796, 22.316], [7.061, 6.856, 17.966], [3.367, 2.884, 18.361], [1.699, 10.107, 15.879], [8.815, 0.7, 22.744], [6.079, 0.316, 13.982], [1.475, 2.708, 16.733], [9.002, 3.417, 13.734], [6.279, 9.322, 15.44], [4.074, 6.064, 16.083], [3.569, 8.789, 20.737], [7.001, 9.883, 11.887], [8.811, 7.385, 21.225], [7.449, 7.453, 12.878], [10.205, 5.854, 12.202], [8.451, 10.038, 18.862], [0.088, 8.714, 15.635], [8.549, 6.043, 14.719], [7.522, 1.383, 14.851], [8.908, 3.071, 16.476], [0.062, 9.38, 17.845], [4.72, 0.723, 15.341], [2.689, 1.505, 15.471]]}, "structure_after_r2SCAN": {"cell_angstrom": [10.5, 10.5, 28.0], "elements": "O O O O O Si O Si O O O O Si O Si O Si O Si O O O O Si O Si Si Si O Si O O O Si O Si Si O Si Si O O Si O O Si O Si O O O O O O O Si Si O O O O Si O O O O O O Si O O Si O Hf O O O O Hf Hf O O Hf O O Hf O O Hf O Hf O O O O O Hf O Hf O O O O O O O Hf O O O Hf Hf Hf O O Hf O Hf Hf O O O Hf Hf Hf O O O O O O Hf Hf Hf O O Hf O O O O O O Hf O O La Lu La O O O O Lu", "tags": "0001011101010110011000000001011011100000001011011100110001011111101111011222212112112211212122221211222212212112211212122211112221121112111112121111111111", "positions_angstrom": [[1.98, 3.914, 8.012], [7.871, 2.614, 8.13], [5.545, 5.747, 6.634], [5.235, 8.915, 13.169], [4.013, 0.08, 6.054], [1.731, 1.549, 12.0], [5.576, 2.989, 10.635], [1.129, 6.059, 11.392], [9.98, 6.447, 5.252], [8.809, 1.202, 12.44], [4.756, 4.007, 8.402], [4.816, 6.321, 13.487], [0.583, 4.335, 8.742], [8.385, 7.14, 10.227], [4.581, 1.862, 11.24], [0.914, 9.46, 8.992], [7.845, 2.907, 6.515], [2.364, 5.849, 12.393], [3.869, 10.246, 9.205], [8.814, 4.104, 5.994], [8.344, 1.584, 5.68], [6.611, 7.559, 8.311], [1.002, 4.284, 5.599], [5.262, 9.753, 6.67], [1.362, 9.98, 6.478], [8.335, 0.04, 6.202], [10.143, 5.045, 6.093], [8.51, 0.126, 11.276], [5.351, 8.254, 6.047], [6.357, 8.402, 12.124], [1.504, 10.552, 11.353], [2.798, 0.661, 8.306], [8.626, 3.302, 10.874], [8.187, 2.907, 14.969], [3.993, 4.014, 13.525], [9.176, 7.733, 5.891], [5.084, 4.227, 6.832], [10.095, 8.07, 7.188], [2.203, 3.553, 6.424], [0.196, 9.522, 7.543], [6.27, 3.27, 6.264], [4.989, 9.603, 8.257], [3.896, 5.324, 12.546], [9.394, 0.018, 7.457], [8.474, 0.936, 9.887], [5.268, 4.382, 9.904], [2.123, 1.965, 6.119], [1.562, 9.223, 10.429], [0.446, 2.549, 11.763], [4.311, 5.153, 10.981], [6.756, 10.362, 6.541], [8.835, 9.25, 5.273], [3.128, 9.053, 10.033], [5.173, 1.466, 12.661], [10.26, 2.956, 8.915], [2.582, 0.539, 6.707], [6.294, 7.138, 6.764], [4.707, 0.608, 10.249], [7.734, 7.048, 6.083], [5.868, 7.721, 10.766], [9.632, 9.512, 11.198], [9.399, 2.705, 12.197], [9.834, 7.959, 13.828], [1.045, 7.743, 11.067], [1.93, 1.409, 13.549], [10.331, 5.324, 7.695], [6.56, 5.329, 9.726], [1.054, 5.175, 10.052], [8.791, 2.474, 9.446], [4.28, 3.258, 16.346], [3.7, 4.014, 6.016], [6.886, 6.917, 9.748], [6.747, 9.016, 17.821], [1.81, 7.504, 21.081], [5.307, 0.822, 22.608], [0.059, 1.135, 20.782], [5.306, 3.629, 22.546], [9.246, 7.322, 16.463], [8.81, 2.254, 21.076], [7.104, 3.083, 18.401], [8.925, 2.297, 18.916], [1.807, 0.822, 22.604], [5.016, 4.584, 15.15], [1.485, 7.652, 16.523], [5.311, 8.882, 22.554], [5.31, 7.506, 21.085], [1.95, 7.708, 18.889], [1.624, 2.339, 19.01], [3.56, 10.17, 22.18], [2.989, 4.906, 18.225], [0.061, 10.172, 22.178], [6.979, 4.037, 14.917], [3.559, 1.136, 20.788], [8.81, 6.069, 22.606], [5.305, 6.068, 22.608], [7.063, 8.914, 20.603], [0.109, 3.262, 17.9], [0.059, 6.388, 20.786], [5.057, 7.801, 15.034], [5.25, 2.624, 18.97], [1.808, 6.068, 22.602], [3.559, 6.389, 20.786], [1.806, 3.629, 22.541], [7.059, 6.39, 20.793], [3.55, 0.65, 17.666], [3.553, 3.658, 20.591], [0.057, 4.918, 22.17], [4.029, 8.672, 16.747], [0.059, 8.909, 20.6], [6.568, 6.729, 15.774], [0.074, 7.125, 18.073], [3.555, 4.918, 22.172], [5.308, 2.254, 21.079], [0.051, 5.196, 17.92], [3.004, 2.271, 11.265], [7.061, 10.172, 22.184], [5.275, 6.96, 18.752], [1.808, 2.254, 21.072], [5.446, 10.412, 16.994], [1.812, 8.88, 22.55], [8.808, 3.63, 22.545], [0.054, 3.66, 20.588], [3.494, 6.699, 17.882], [9.372, 7.679, 11.868], [2.205, 9.588, 17.525], [6.888, 1.181, 17.546], [7.057, 3.663, 20.593], [7.059, 1.139, 20.794], [8.811, 8.881, 22.558], [8.74, 7.512, 18.956], [7.158, 4.93, 17.779], [7.057, 4.919, 22.177], [7.079, 6.959, 17.85], [3.368, 2.999, 18.254], [1.735, 10.276, 15.778], [8.814, 0.823, 22.605], [6.147, 0.352, 13.92], [1.572, 2.869, 16.635], [9.096, 3.444, 13.635], [6.307, 9.377, 15.367], [4.072, 6.167, 15.997], [3.568, 8.912, 20.598], [7.129, 9.89, 11.859], [8.81, 7.508, 21.086], [7.494, 7.458, 12.824], [10.236, 5.87, 12.18], [8.487, 10.153, 18.739], [0.104, 8.882, 15.514], [8.625, 6.091, 14.667], [7.609, 1.437, 14.73], [9.04, 3.129, 16.328], [0.06, 9.517, 17.714], [4.784, 0.811, 15.253], [2.78, 1.657, 15.37]]}, "run_times": ["melt and quench of 2 cells with the learned potential PET-MAD, 64 runs (154 atoms): 2,233 to 4,545 s each on 4 vCPUs (AMD EPYC, Intel Xeon).", "r²SCAN relaxation, 128 runs (154 atoms): 103 to 852 s each on 16 vCPUs (AMD EPYC, Intel Xeon).", "HSE06 single point, 4 runs (154 atoms): 422 to 694 s each on 16 vCPUs (AMD EPYC)."]}